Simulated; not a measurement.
{"formula": "Hf3TiN2", "space_group": "Amm2", "property": "band gap", "method": {"name": "HSE06, without phonons or spin–orbit coupling", "program": "dft", "known_error": "In our tests HSE06 closed several narrow gaps, of up to 0.3 eV, and an optical one of 0.75 eV. A zero can also be false where the real crystal has a lower symmetry."}, "notes": ["The calculation keeps the crystal's symmetry, so it could miss a gap that needs orbitals or charges to order, or atoms to pair."], "structure": {"cell": {"a": 3.198, "b": 7.536, "c": 7.269}, "sites": [["Hf", "2a", 0, 0, 0], ["Hf", "4e", 0.5, 0.2068, 0.298], ["Ti", "2a", 0, 0, 0.5968], ["N", "2a", 0, 0, 0.3058], ["N", "2b", 0.5, 0, 0.7848]], "relaxed_in": "r²SCAN", "starting_structure": "a calculated one from the Open Quantum Materials Database"}, "values": {"band_gap_eV": 0.0}, "ground_state": {"method": "r²SCAN", "program": "dft", "energy_above_hull_meV_per_atom": 35, "band_gap_eV": 0.0, "band_gap_with_spin_orbit_eV": 0.0, "magnetic_order": "none"}, "run_times": {"this_property": ["HSE06 single point with band energies (6 atoms, 225 k-points, bands at 10 k-points): 2.7 min on 16 vCPUs (AMD EPYC).", "HSE06 single point (6 atoms, 225 k-points): 41 s on 16 vCPUs (AMD EPYC).", "Together these used 54 vCPU-minutes."]}}